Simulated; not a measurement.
{"formula": "Sr3AgIn", "space_group": "Cmcm", "property": "Bader charges", "method": {"name": "r²SCAN, with Bader's analysis of the density", "program": "our DFT code", "known_error": "In our tests on over 100 crystals, our DFT code's and VASP's mean charges of an element differed by 0.01 e in the median, and by about 0.3 e at most, in perchlorates, where our DFT code's match a calculation with all the electrons."}, "notes": ["Sites are numbered by element in the order of the structure's list, and are given only where an element's atoms differ by 0.05 e or more.", "A Bader charge is not an oxidation state: in a salt it's usually smaller, and in an alloy it also counts how the atoms share the space.", "Our own script averages the atoms' charges, and gives any maximum of the density on a bond between two like atoms of a non-metal or metalloid to those atoms.", "Electrons between the atoms, as in an electride, count as an atom's unless the density has a maximum there."], "structure": {"cell": {"a": 5.708, "b": 22.424, "c": 5.696}, "sites": [["Sr", "4c", 0, 0.0757, 0.25], ["Sr", "4c", 0, 0.2491, 0.25], ["Sr", "4c", 0, 0.4218, 0.25], ["Ag", "4c", 0, 0.6611, 0.25], ["In", "4c", 0, 0.8411, 0.25]], "relaxed_in": "r²SCAN", "starting_structure": "a calculated one from the Alexandria database"}, "values": {"mean_charges_e": {"Sr": 1.12, "Ag": -1.48, "In": -1.87}, "charges_of_unlike_sites_e": {"Sr1": 1.11, "Sr2": 1.29, "Sr3": 0.95}, "mean_basin_volumes_Å3": {"Sr": 27.7, "Ag": 45.2, "In": 54.1}}, "ground_state": {"method": "r²SCAN", "program": "our DFT code", "energy_above_hull_meV_per_atom": 63, "magnetic_order": "none"}, "run_times": {"this_property": ["Our DFT code, r²SCAN single point with Bader charges (10 atoms, 280 k-points): 42 s on 4 vCPUs (AMD EPYC)."]}}